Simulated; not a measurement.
{"formula": "Zn2NCl", "space_group": "Pna2_1", "property": "lattice thermal conductivity", "of": {"temperature_K": 300}, "method": {"name": "the phonons' Boltzmann equation by relaxation times, with three-phonon and isotope scattering, and wave-like tunnelling between branches, on forces from r²SCAN", "program": "The DFT code and phono3py 4.13, with our own scripts for the force constants", "known_error": "In our tests near 300 K, some in PBEsol, crystals that were too anharmonic for this method or had imaginary modes came out at 0.3 to 4 times the measured value."}, "notes": ["The crystal is taken as perfectly ordered, and any mixing of its elements on one kind of site, as in a solid solution, would usually lower the conductivity, and greatly if their masses differ widely.", "An element's sites are numbered in the order in which the structure lists them.", "The remaining notes are on the crystal's structure and ground state.", "The gap in r²SCAN is typically 20 to 30% too narrow, by our tests."], "caution": "Some of these results are doubtful; see the notes after them.", "values": {"conductivity_W_per_m_K": null}, "structure": {"cell": {"a": 6.117, "b": 7.412, "c": 5.95}, "sites": [["Zn", "4a", 0.0169, 0.0263, 0], ["Zn", "4a", 0.1096, 0.6671, 0.1895], ["N", "4a", 0.082, 0.1288, 0.7237], ["Cl", "4a", 0.0856, 0.615, 0.733]], "relaxed_in": "r²SCAN", "starting_structure": "a calculated one from the Materials Project"}, "ground_state": {"method": "r²SCAN", "program": "dft", "energy_above_hull_meV_per_atom": 0, "magnetic_order": "none"}, "notes_on_the_results": {"notes": ["The conductivity isn't settled, since the fitted force constants give imaginary phonons, among them one of 7i cm⁻¹ at Γ, with 96% of its kinetic energy on Zn (94% on Zn1), which may be the fit's error or a real instability.", "With the imaginary modes simply left out, phono3py gives 1.2 W/(m K) at 300 K, as a mean over directions, with principal values from 0.94 to 1.6. That is by relaxation times and tunnelling, and without four-phonon scattering. It may be far off, and counts as no value. In our test in DFT, five real crystals with modes of up to 110i cm⁻¹ came out at 0.3 to 1.9 times their measured conductivities.", "Its harmonic spectrum, by frozen waves, leaves it unsettled whether any mode is imaginary. The lowest came out at 9i cm⁻¹ at Γ."]}, "run_times": {"this_property": ["Drawing of randomly displaced supercells: 2 s on 4 vCPUs (AMD EPYC).", "r²SCAN single point, 79 runs: from 8 s (48 atoms, 4 k-points) to 2.4 min (64 atoms, 2×2×2 k-mesh) on 4 vCPUs, summing to 42 min.", "r²SCAN single point, 11 runs: from 7 s (48 atoms, 2×2×2 k-mesh) to 21 s (64 atoms, 4 k-points) on 16 vCPUs, summing to 2.1 min.", "r²SCAN DFPT permittivity and Born charges with their ground state (16 atoms, 72 k-points, further k-points of its own for the field's response): 92 s on 4 vCPUs (Intel Xeon 6975P-C).", "phono3py, harmonic phonons, after a fit of force constants to given forces (16 atoms, 441 q-points): 52 s on 16 vCPUs (AMD EPYC).", "phono3py, phonon Boltzmann transport by relaxation times with three-phonon scattering, after a fit of force constants to given forces (16 atoms, 441 q-points): 2.7 min on 16 vCPUs (Intel Xeon).", "Together these used 4.4 vCPU-hours."]}}